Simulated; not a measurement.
{"formula": "InRh2Te3", "space_group": "P-3m1", "property": "orbital make-up of the electronic states", "method": {"name": "r²SCAN, with Löwdin's projections of the states", "program": "our DFT code", "known_error": "In our tests on 61 crystals, our DFT code and VASP agreed within 0.05 eV on a centre and 1 point on a share nine times in ten, but another choice of orbitals often changes a share by 10 to 60% of itself, and typically moves a centre by 0.1 eV, or by 0.3 for an early metal's d and 0.7 for a metal's p."}, "notes": ["Our DFT code projects the states on free atoms' orbitals, made orthogonal by Löwdin's method, and our own script averages over energy, so counts and shares are approximate.", "A shell's centre is the mean energy of the middle 80% of its filled states, over all its element's atoms, and its marks are the means around their 10% and 90% points. Its count includes its share of the bonds, so a formally empty shell has one too.", "Energies are from the Fermi level, and states are counted down to −12 eV, or −17 for In 5s, In 5p, Te 5s and Te 5p. A shell may have gaps between its marks, so its centre is a mean and needn't be a level. Weight in a distant band can pull a mark far out, and the centre too.", "Densities of states are of both spins, and are converged to about 5%, except beside narrow peaks and in dips. Those at the Fermi level are averaged over about 0.1 eV, so beside a steep edge they take in its tail.", "The rest of the states lies in shells that aren't named, such as most elements' outer s, or in no orbital, as between the atoms. Most metals' empty p shells aren't projected on, so their neighbours' counts and shares take in part of that weight.", "These states are calculated without spin–orbit coupling, which would split In 5p and Te 5p."], "structure": {"cell": {"a": 7.716, "c": 5.567}, "sites": [["In", "2d", "1/3", "2/3", 0.2911], ["Rh", "1a", 0, 0, 0], ["Rh", "3e", 0.5, 0, 0], ["Te", "6i", 0.1712, 0.8288, 0.7472]], "relaxed_in": "r²SCAN", "starting_structure": "a calculated one from the Alexandria database"}, "values": {"filled_shells": {"In 5s": {"electrons_per_atom": 1.4, "centre_eV": -4.85, "lower_mark_eV": -6.3, "upper_mark_eV": -1.3}, "In 5p": {"electrons_per_atom": 1.6, "centre_eV": null, "lower_mark_eV": null, "upper_mark_eV": -0.6}, "Rh 4d": {"electrons_per_atom": 8.4, "centre_eV": -2.27, "lower_mark_eV": -4.4, "upper_mark_eV": -0.8}, "Te 5s": {"electrons_per_atom": 1.8, "centre_eV": -11.36, "lower_mark_eV": -12.3, "upper_mark_eV": -7.2}, "Te 5p": {"electrons_per_atom": 4.0, "centre_eV": -3.06, "lower_mark_eV": -5.4, "upper_mark_eV": -0.5}}, "states_at_the_fermi_level_per_eV_per_atom": 0.64, "mean_states_per_eV_per_atom_in_ranges_from_the_fermi_level": {"−1.5 to 0 eV": 1.04, "−0.3 to 0 eV": 0.83, "0 to 0.3 eV": 0.48, "0 to 1.5 eV": 0.27}, "shares_at_the_fermi_level_percent": {"Te 5p": 53, "Rh 4d": 32, "In 5p": 6, "In 5s": 4, "Te 5s": 1, "the rest": 4}, "states_at_the_fermi_level_per_eV_per_atom_of_its_element": {"In 5s": 0.15, "In 5p": 0.24, "Rh 4d": 0.62, "Te 5s": 0.018, "Te 5p": 0.67}}, "ground_state": {"method": "r²SCAN", "program": "our DFT code", "energy_above_hull_meV_per_atom": 89, "magnetic_order": "none"}, "notes_on_the_results": {"notes": ["Part of In 5p lies far down, among the s bands, which pull its lower mark down to −10.9 eV, and can pull its centre too, which comes out at −3.43 eV, so neither is given as a value.", "Within 1.5 eV of the Fermi level the density of states, per eV and atom and averaged over about 0.1 eV, is highest (1.47) at −1.05 eV. It stays above half of that from −2.58 to −0.48 eV, which reaches beyond those 1.5 eV. Within 1.5 eV of the Fermi level it is lowest (0.13) at +1.15 eV."]}, "run_times": {"this_property": ["Our DFT code, r²SCAN single point with density of states (12 atoms, 252 k-points, 1,200-point k-mesh for the density of states): 24 s on 16 vCPUs (AMD EPYC)."]}}